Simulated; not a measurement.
{"formula": "NaTlI2", "space_group": "R-3m", "property": "effective masses", "method": {"name": "r²SCAN+rVV10 without spin–orbit coupling or phonons, as the bare bands' conductivity masses, averaged over each edge's carriers at 300 K", "program": "The DFT code and BoltzTraP2 26.3.1", "known_error": "Without spin–orbit coupling, masses in compounds of Tl, Pb, Bi, Po or At can be far off, and in our tests on two lead chalcogenides were about four times the measured ones or more."}, "notes": ["A carrier's mass is the harmonic mean over directions.", "The distance to the next band is the least at one k-point, among the states within 0.1 eV of the edge.", "Spin–orbit coupling on its heavy atoms can change the masses markedly.", "Coordinates of k are in the reciprocal axes of the conventional cell.", "The remaining notes are on the crystal's structure and ground state.", "Without spin–orbit coupling, the gap in r²SCAN+rVV10 of a halide of Tl or Pb is typically about 10% too narrow.", "With spin–orbit coupling a gap in r²SCAN+rVV10 is usually too narrow, so it needn't be nearer the real one than the gap without."], "values": {"electron_mass_mₑ": 0.48, "electron_masses_by_direction_mₑ": {"in the ab plane": 0.61, "along c": 0.34}, "electron_density_of_states_mass_mₑ": 1.2, "effective_density_of_conduction_states_at_300_K_per_cm3": 3.3e+19, "conduction_bottom_at": "zone-boundary point k = (0, 0.5, 1)", "distance_to_the_next_conduction_band_eV": 1.34, "hole_mass_mₑ": 0.65, "hole_masses_by_direction_mₑ": {"in the ab plane": 1.1, "along c": 0.37}, "hole_density_of_states_mass_mₑ": 0.73, "effective_density_of_valence_states_at_300_K_per_cm3": 1.6e+19, "valence_top_at": "zone-boundary point k = (0, 0, 1.5)", "distance_to_the_next_valence_band_eV": 0.87}, "structure": {"cell": {"a": 4.653, "c": 23.869}, "sites": [["Na", "3a", 0, 0, 0], ["Tl", "3b", 0, 0, 0.5], ["I", "6c", 0, 0, 0.259]], "relaxed_in": "r²SCAN+rVV10", "starting_structure": "a calculated one from the Alexandria database"}, "ground_state": {"method": "r²SCAN+rVV10", "program": "dft", "energy_above_hull_meV_per_atom": 18, "magnetic_order": "none"}, "run_times": {"this_property": ["r²SCAN+rVV10 single point with band energies, 4 runs (4 atoms, 64 k-points): from 8 s (bands at 48 k-points) to 21 s (bands at 205 k-points) on 4 vCPUs (Intel Xeon), summing to 54 s.", "r²SCAN+rVV10 single point with band energies, 2 runs (4 atoms, 64 k-points, bands at 320 k-points): 7 to 8 s each on 16 vCPUs (Intel Xeon).", "BoltzTraP2, band interpolation and Boltzmann transport (4 atoms, 2 bands, 618 irreducible k-points): 20 s on 4 vCPUs (AMD EPYC).", "Together these used 8.9 vCPU-minutes."]}}